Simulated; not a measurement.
{"formula": "Ag4InSb", "space_group": "F-43m", "property": "Mössbauer parameters", "of": {"nucleus": "121Sb"}, "method": {"name": "r²SCAN", "program": "dft", "known_error": "In our tests its isomer shifts missed 16 measured ones by 0.5 mm/s on average, and its quadrupole couplings missed 83 measured ones of various elements, three of them Sb's, by 10% in the median."}, "notes": ["The parameters are for atoms at rest. Velocities are for the γ ray of 37.13 keV.", "The isomer shift is against InSb, from the density at the nucleus by a straight line that is fitted to the measured shifts of 16 sites. In our tests that line put InSb itself at +0.47 mm/s, and not at zero. How well it ranks similar crystals hasn't been tested.", "The values leave out spin–orbit coupling."], "structure": {"cell": {"a": 7.891}, "sites": [["Ag", "16e", 0.6251, 0.6251, 0.6251], ["In", "4a", 0, 0, 0], ["Sb", "4c", 0.25, 0.25, 0.25]], "relaxed_in": "r²SCAN", "starting_structure": "a calculated one from the Alexandria database"}, "values": {"sites": {"Sb": {"isomer_shift_mm_per_s": -3.8, "quadrupole_coupling_mm_per_s": 0}}}, "ground_state": {"method": "r²SCAN", "program": "dft", "energy_above_hull_meV_per_atom": 171, "magnetic_order": "none"}, "notes_on_the_results": {"notes": ["By Löwdin's projections, Sb's valence shell holds 1.85 s and 3.46 p electrons. These counts move charge from anions to cations, so they compare only between sites with like neighbours, and to about 0.03 electron. In a few test crystals an s electron was worth about −19 mm/s of shift, and a p electron +1."]}, "run_times": {"this_property": ["r²SCAN single point with electric field gradients, 2 runs (6 atoms): 27 s (12×12×12 k-mesh) and 38 s (15×15×15 k-mesh) on 4 vCPUs (Intel Xeon).", "r²SCAN single point (6 atoms, 9×9×9 k-mesh): 22 s on 4 vCPUs (Intel Xeon).", "Together these used 5.8 vCPU-minutes."]}}